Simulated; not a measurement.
{"formula": "C11H16ClN3O6S2", "space_group": "P-1", "property": "spin–orbit splittings at the band edges", "method": {"name": "r²SCAN with spin–orbit coupling", "program": "dft", "known_error": "In our tests on 11 semiconductors with no atom heavier than tellurium, r²SCAN's split-off energies were typically 5% under the measured ones (in Carrier and Wei, arXiv:cond-mat/0403409), while its gaps are usually too narrow, and its spin splittings have had only one test against measurement (Sakano et al., arXiv:1205.3005)."}, "notes": ["The bands, and so the gap, were made self-consistent with spin–orbit coupling, with no atom moved.", "The crystal has an inversion, which with time reversal keeps every level twofold, so no band's spins are split.", "Coordinates of k are in the reciprocal axes of the conventional cell.", "The remaining notes are on the crystal's structure and ground state.", "In a crystal of molecules, the gap in r²SCAN+rVV10 was typically 35 to 45% narrower than by G₀W₀ in our tests."], "structure": {"cell": {"a": 6.629, "b": 9.686, "c": 12.726, "alpha": 86.7, "beta": 77.45, "gamma": 71.22}, "sites": [["C", "2i", 0.0024, 0.2681, 0.1364], ["C", "2i", 0.0489, 0.4352, 0.8263], ["C", "2i", 0.1302, 0.0869, 0.5048], ["C", "2i", 0.1312, 0.4545, 0.195], ["C", "2i", 0.1598, 0.3099, 0.1752], ["C", "2i", 0.1729, 0.9362, 0.5522], ["C", "2i", 0.1761, 0.6188, 0.8884], ["C", "2i", 0.1986, 0.4752, 0.8711], ["C", "2i", 0.2228, 0.0123, 0.1246], ["C", "2i", 0.3101, 0.4918, 0.4733], ["C", "2i", 0.4973, 0.515, 0.3905], ["H", "2i", 0.0251, 0.1684, 0.5661], ["H", "2i", 0.1019, 0.8969, 0.8984], ["H", "2i", 0.1927, 0.9084, 0.1314], ["H", "2i", 0.1908, 0.5972, 0.5035], ["H", "2i", 0.2066, 0.0393, 0.288], ["H", "2i", 0.2502, 0.4832, 0.2279], ["H", "2i", 0.2408, 0.9297, 0.6238], ["H", "2i", 0.2311, 0.4279, 0.4387], ["H", "2i", 0.2822, 0.1108, 0.4738], ["H", "2i", 0.287, 0.8536, 0.4932], ["H", "2i", 0.2946, 0.6461, 0.9225], ["H", "2i", 0.341, 0.0126, 0.0499], ["H", "2i", 0.3312, 0.2611, 0.646], ["H", "2i", 0.3891, 0.5904, 0.6429], ["H", "2i", 0.4345, 0.1409, 0.7419], ["H", "2i", 0.437, 0.584, 0.3258], ["O", "2i", 0.0262, 0.098, 0.4154], ["O", "2i", 0.0975, 0.7334, 0.2605], ["O", "2i", 0.0958, 0.1641, 0.8869], ["O", "2i", 0.3894, 0.4106, 0.5615], ["O", "2i", 0.438, 0.2078, 0.3008], ["O", "2i", 0.4345, 0.8457, 0.8945], ["N", "2i", 0.0189, 0.127, 0.1259], ["N", "2i", 0.3051, 0.1905, 0.7067], ["N", "2i", 0.3171, 0.0295, 0.2152], ["S", "2i", 0.0782, 0.2545, 0.7931], ["S", "2i", 0.3937, 0.1763, 0.2007], ["Cl", "2i", 0.4189, 0.3438, 0.9069]], "relaxed_in": "r²SCAN+rVV10", "starting_structure": "a measured one from the Crystallography Open Database"}, "values": {"r²SCAN_gap_without_the_coupling_eV": 3.44, "r²SCAN_gap_with_the_coupling_eV": 3.44, "valence_top_at": "near k = (0.5, 0, 0.17)", "conduction_bottom_at": "near k = (0.5, 0, 0.17)", "valence_spin_splitting_meV": 0, "valence_spin_splitting_coefficient_α_eV_Å": 0, "conduction_spin_splitting_meV": 0, "conduction_spin_splitting_coefficient_α_eV_Å": 0}, "ground_state": {"method": "r²SCAN+rVV10", "program": "dft", "energy_above_hull_meV_per_atom": 289, "magnetic_order": "none"}, "notes_on_the_results": {"notes": ["Without the coupling, neither edge is a threefold level that lies clear of the other bands, so no split-off energy is given."]}, "run_times": {"this_property": ["r²SCAN single point, 2 runs (78 atoms): 9 s (16 k-points) and 45 s (60 k-points) on 16 vCPUs.", "r²SCAN single point with band energies, 2 runs (78 atoms, 16 k-points): 73 s (bands at 50 k-points) and 94 s (bands at 87 k-points) on 16 vCPUs (Intel Xeon).", "r²SCAN+SOC single point with band energies (78 atoms, 16 k-points, with a search for the band edges over many further k-points): 79 s on 16 vCPUs (Intel Xeon).", "Together these used 80 vCPU-minutes."]}}